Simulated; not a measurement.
{"formula": "Mg6InGa6", "space_group": "Immm", "property": "electric field gradients and quadrupole couplings", "method": {"name": "r²SCAN", "program": "dft", "known_error": "In our tests on 74 crystals, 83 quadrupole couplings of various elements lay typically 10% from the measured ones, and within 25% four times in five, though small ones can be far off."}, "notes": ["The gradients are for atoms at rest. Vzz is the tensor's principal value of largest size. A coupling is the size of eQVzz/h, for the isotope's tabulated quadrupole moment Q (Stone, IAEA, INDC(NDS)-0833, 2021). A site's number counts its element's sites in the structure's order.", "Spin–orbit coupling is left out, which can move the gradients at and beside In. In our tests it moved some heavy elements' by next to nothing, and Bi's in Bi₂Se₃ by over half."], "caution": "Some of these results are doubtful; see the notes after them.", "values": {"sites": {"Mg1": {"Vzz_1e21_V_per_m2": -0.11, "asymmetry": 0.82, "isotope": "25Mg", "quadrupole_coupling_size_MHz": 0.541, "highest_NQR_line_MHz": 0.147}, "Mg2": {"Vzz_1e21_V_per_m2": -0.38, "asymmetry": 0.49, "isotope": "25Mg", "quadrupole_coupling_size_MHz": 1.85, "highest_NQR_line_MHz": 0.531}, "Mg3": {"Vzz_1e21_V_per_m2": 0.29, "asymmetry": 0.04, "isotope": "25Mg", "quadrupole_coupling_size_MHz": 1.42, "highest_NQR_line_MHz": 0.424}, "In": {"Vzz_1e21_V_per_m2": 7.63, "asymmetry": 0.08, "isotope": "115In", "quadrupole_coupling_size_MHz": 142, "highest_NQR_line_MHz": 23.7}, "Ga1": {"Vzz_1e21_V_per_m2": -0.98, "asymmetry": 0.18, "Vzz_axis": "along c", "isotope": "69Ga", "quadrupole_coupling_size_MHz": 4.05, "highest_NQR_line_MHz": 2.04}, "Ga2": {"Vzz_1e21_V_per_m2": -2.77, "asymmetry": 0.33, "Vzz_axis": "at 75° to its shortest bond (to Ga)", "isotope": "69Ga", "quadrupole_coupling_size_MHz": 11.5, "highest_NQR_line_MHz": 5.84}}}, "structure": {"cell": {"a": 5.517, "b": 9.588, "c": 9.802}, "sites": [["Mg", "4g", 0, 0.3402, 0], ["Mg", "4h", 0, 0.3241, 0.5], ["Mg", "4i", 0, 0, 0.3476], ["In", "2a", 0, 0, 0], ["Ga", "4j", 0.5, 0, 0.2418], ["Ga", "8k", 0.25, 0.25, 0.25]], "relaxed_in": "r²SCAN", "starting_structure": "a calculated one from the Alexandria database"}, "ground_state": {"method": "r²SCAN", "program": "dft", "energy_above_hull_meV_per_atom": 103, "magnetic_order": "none"}, "notes_on_the_results": {"notes": ["At Ga1, a coarser mesh of k-points changes the gradient by 25%.", "By Löwdin's projections, Ga1's p orbital along the axis of Vzz holds 1.06 electrons, and the two across it 0.80 each on average; Ga2's p orbital along the axis of Vzz holds 1.11 electrons, and the two across it 0.79 each on average. These counts move charge from anions to cations, so they compare only between sites with like neighbours, and to about 0.03 electron. In our tests such counts followed large changes of a gradient, but not always those of about 10%.", "At Mg1, Mg2, Mg3 and In, a coarser mesh of k-points may change the gradient by up to a quarter, or by 0.04 × 10²¹ V/m² where it is small.", "Where the asymmetry is near 1, Vzz's sign and axis say little."]}, "run_times": {"this_property": ["r²SCAN single point with electric field gradients, 2 runs (13 atoms): 8 s (360 k-points) and 20 s (768 k-points) on 16 vCPUs (AMD EPYC).", "r²SCAN single point (13 atoms, 360 k-points): 17 s on 16 vCPUs (AMD EPYC).", "Together these used 12 vCPU-minutes."]}}